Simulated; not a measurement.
{"formula": "SmNi4Si", "space_group": "Cmmm", "property": "electron–phonon coupling and superconductivity", "method": {"name": "Harmonic phonons and their coupling to the electrons by linear response in r²SCAN, without spin–orbit coupling, and then the isotropic Eliashberg equations, with an assumed μ* of 0.13, the conventional value (arXiv:cond-mat/9604124), which we take at the phonons' root mean square energy", "program": "our DFT code", "known_error": "In our tests on 39 superconductors it gave 0.3 to 5.5 times the measured transition temperature, and typically 1.3 times, on 20 its λ was typically 1.5 times the value inferred from experiment, and a few metals that hardly superconduct, or don't, got transitions of up to 12 K, but no crystal in those tests has 4f moments."}, "notes": ["The mesh of phonons stands for a supercell 12 Å wide. The electrons' smearing of 0.4 eV, with which the phonons were calculated, can hide a weak charge-density wave. For the sums over the Fermi surface, the phonons and their coupling were interpolated onto a much denser mesh.", "The 4f moments of Sm, which would break the pairs and could remove any transition, are left out.", "A transition temperature of zero means that none was found down to 0.1 K.", "The remaining notes are on the crystal's structure and ground state.", "Sm is calculated as trivalent, with its 4f electrons held in the core, so their moment and levels are left out. Its PAW file is pslibrary's, regenerated with an added f projector that was set by agreement with VASP."], "caution": "Some of these results are doubtful; see the notes after them.", "values": {"electron_phonon_coupling_lambda": 0.29, "lambda_by_the_element_that_moves": {"Sm": 0.06, "Ni": 0.2, "Si": 0.04}, "three_lowest_branches_share_of_lambda_percent": 20, "most_strongly_coupled_share_of_the_zone_that_gives_half_of_lambda_percent": 44, "superconducting_temperature_without_4f_moments_K": 0.0, "superconducting_temperature_at_other_mu_star_without_4f_moments_K": {"0.10": 0, "0.16": 0}, "superconducting_temperature_anisotropic_without_4f_moments_K": 0.0, "sommerfeld_coefficient_with_phonon_enhancement_mJ_per_K2_per_mol_of_formula_units": 11, "states_of_both_spins_at_fermi_level_per_eV_per_atom": 0.62, "plasma_energy_eV": 4.4, "root_mean_square_fermi_speed_1e6_m_per_s": 0.4, "coupling_weighted_logarithmic_mean_phonon_energy_meV": 20, "coupling_weighted_root_mean_square_phonon_energy_meV": 23, "lambda_times_mean_square_phonon_energy_meV2": 160, "phonon_energy_below_which_half_of_lambda_lies_meV": 19, "highest_phonon_energy_meV": 48}, "structure": {"cell": {"a": 5.086, "b": 8.167, "c": 3.922}, "sites": [["Sm", "2a", 0, 0, 0], ["Ni", "4f", 0.25, 0.25, 0.5], ["Ni", "4i", 0, 0.342, 0], ["Si", "2c", 0.5, 0, 0.5]], "relaxed_in": "r²SCAN", "starting_structure": "a calculated one from the Materials Project"}, "ground_state": {"method": "r²SCAN", "program": "our DFT code", "energy_above_hull_meV_per_atom": 0, "magnetic_order_without_4f_moments": "none"}, "notes_on_the_results": {"notes": ["With an eighth of the points on the mesh for the Fermi surface, λ comes out within 1%. The full mesh's density of states is within 3% of the converged one. The phonons' own mesh wasn't refined. The phonons were calculated directly at none of the wavevectors that would double the primitive cell, so an instability there could be missed."]}, "run_times": {"this_property": ["Our DFT code, r²SCAN single point, 2 runs (6 atoms): 9 s (120 k-points) and 26 s (1,100 k-points) on 4 vCPUs (Intel Xeon).", "Our DFT code, r²SCAN relaxation (6 atoms, 504 k-points, 4 steps): 25 s on 4 vCPUs (Intel Xeon).", "Our DFT code, r²SCAN DFPT electron–phonon coupling with its ground state, Boltzmann resistivity and Eliashberg equations (6 atoms, 9×9×9 k-mesh, 3×3×3 q-mesh, 22×22×22 fine k- and q-mesh): 15 min on 60 vCPUs (Intel Xeon).", "Together these used 15 vCPU-hours."]}}